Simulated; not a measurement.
{"material": "amorphous SiO₂/largely crystalline HfO₂ with an oxide layer of 75% Sc and 25% Ga", "family": "dipole layers between amorphous silica and largely crystalline hafnia", "design": {"dopant": "Ga", "codopant": "Sc", "share": 75}, "added_cations_1e14_per_cm2": {"Ga": 1.81, "Sc": 5.44}, "method": "Learned potentials made this structure. NEP89 quenched the two films, and PET-MAD relaxed them, and then, with every mass set to 25 u, melted the middle of the stack at 5000 K, held it at 3200 K for 4.5 ps, cooled it to 1400 K in 9 ps and then to 100 K, and relaxed it. r²SCAN at 500 eV (PAW, Γ point, dipole correction) then relaxed it for up to 12 steps, towards 0.12 eV/Å. Atoms tagged 0 stayed where the potentials put them, and those tagged 2 moved as one body. The undoped stacks' and crystalline oxides' values were calculated beforehand in the DFT code, with the same PAW files. A threshold shift is the vacuum step of a blank, which is the same stack with a layer of HfO₂, less this stack's.", "check_against_measurements": "This method missed its check: for six elements, differences between mean shifts were 0.32 V off, where 0.25 was allowed and predicting no change gives 0.44. That supports a large change's direction, and not its size. The other quantities are unchecked. No measured shift was compared for Ga. Measured with Sc alone, in other stacks: −0.05 V for a whole film of its oxide, with fixed charge taken out (Adachi et al., ECS Transactions 11(4), 157, 2007).", "limits": "There is no silicon channel, gate metal or fixed charge, and the layer was put at the interface by hand. The potentials have no explicit long-range electrostatics. PET-MAD's energies favour large dipoles more than r²SCAN's do, so it probably exaggerates differences between layers. The slab's free faces can set its gap. The melt's height is fixed by an assumed volume for each oxide, which the added thickness mostly repeats.", "note": "This is one small glass. Its step scatters from glass to glass by 0.6 to 1.2 V, depending on the layer, so only the mean of many is a prediction. A state's shares are as the DFT code divides it among the atoms, and another division would give other shares.", "zero_of_the_shifts": "The blank only adds HfO₂ to HfO₂, which should shift nothing, yet its vacuum step lies 0.26 ± 0.05 V from that of the stack with no layer, for an unknown cause. So the zero of these shifts is unsure by about that much, and those from the blank were mostly more negative than the measured ones. This layer's mean shift is negative from the blank and positive from the stack with no layer, so the calculation doesn't show which way it moves a threshold.", "threshold_shift_of_all_cells_V": {"mean": -0.206, "standard_error": 0.065, "cells": 125, "mean_from_the_stack_with_no_layer": 0.062}, "r2SCAN": {"vacuum_step_hafnia_less_silica_eV": -1.999, "slab_gap_eV": 4.138, "highest_filled_state_shares": {"O": 0.94, "Si": 0.02, "Hf": 0.01, "Sc": 0.02, "Ga": 0.0}, "lowest_empty_state_shares": {"O": 0.39, "Si": 0.0, "Hf": 0.6, "Sc": 0.01, "Ga": 0.0}, "threshold_shift_V": 0.45, "largest_force_left_eV_per_angstrom": 0.096, "dopants": {"Ga": {"effective_coordination_number": 3.97, "oxygen_bond_angstrom": 1.886, "share_of_its_oxygens_on_Si": 0.25, "share_of_its_oxygens_on_Hf": 0.62}, "Sc": {"effective_coordination_number": 4.8, "oxygen_bond_angstrom": 2.069, "share_of_its_oxygens_on_Si": 0.41, "share_of_its_oxygens_on_Hf": 0.59}}, "Si_O_Si_bridges": 41, "oxygens_on_one_Si": 14, "O_O_bonds": 0}, "structure_from_the_learned_potentials": {"cell_angstrom": [10.5, 10.5, 29.0], "elements": "O O Si O O O O O O O Si O O O Si Si O O Si Si O O Si Si O O Si O Si Si O Si Si Si Si Si O Si Si O Si O Si O O O O O Si O O O O O O Si O O O O O O O Si O O Si O O O O O Hf O O Hf O O O O O Hf Hf Hf O Hf O O O O Hf O O O Hf O O Hf Hf O O O O O O O Hf O O O Hf Hf Hf O O O O O O O O Hf O O O Hf Hf Hf O Hf O Hf O O Hf O O O O Hf Hf Hf O O Sc O O O O O O O O Sc Sc Ga O O O Ga O Sc Sc Sc", "tags": "01011101001011010000100101111100011100000000010100001111011111011111100021121221221111222221221111221121121221112112212122112112122221121122122111111111111111111111", "positions_angstrom": [[8.918, 8.432, 8.49], [2.53, 9.643, 14.963], [9.775, 1.052, 7.256], [8.094, 0.017, 10.209], [9.606, 8.644, 11.149], [4.277, 8.855, 12.481], [4.837, 8.443, 8.088], [8.375, 3.682, 11.9], [6.283, 1.078, 8.704], [0.777, 1.049, 6.669], [5.093, 7.852, 13.458], [5.702, 6.305, 5.66], [0.629, 0.272, 11.17], [5.098, 6.64, 10.124], [7.134, 6.383, 6.532], [0.106, 9.49, 12.078], [3.78, 4.45, 5.405], [2.109, 9.531, 5.544], [1.842, 8.138, 6.386], [5.511, 2.351, 8.058], [1.536, 8.839, 12.491], [2.535, 3.349, 7.358], [4.111, 5.93, 6.055], [8.712, 4.629, 10.607], [6.579, 3.515, 7.835], [3.45, 0.774, 12.068], [0.536, 1.395, 10.008], [2.871, 4.377, 14.617], [10.102, 7.154, 15.482], [8.483, 8.948, 9.992], [4.159, 5.885, 7.679], [8.142, 3.76, 7.558], [2.794, 3.078, 8.928], [6.94, 3.014, 12.322], [1.641, 3.712, 13.833], [0.952, 4.186, 10.918], [8.94, 2.442, 6.957], [2.239, 0.499, 6.242], [9.228, 8.556, 6.9], [8.087, 7.658, 6.13], [5.133, 6.892, 8.522], [8.111, 5.044, 6.532], [3.501, 2.99, 6.094], [4.367, 2.756, 9.127], [4.866, 2.257, 6.584], [0.165, 2.765, 10.769], [2.849, 6.98, 5.737], [7.546, 5.715, 10.725], [3.508, 9.333, 8.417], [3.264, 0.193, 7.523], [6.653, 6.576, 8.074], [2.259, 8.384, 7.954], [7.139, 8.187, 10.393], [1.715, 4.305, 12.321], [1.653, 2.114, 13.941], [4.175, 10.042, 11.372], [0.204, 7.961, 6.442], [2.121, 4.283, 9.782], [6.582, 2.284, 10.91], [6.173, 7.017, 12.568], [6.992, 7.601, 17.669], [10.225, 10.224, 13.521], [8.663, 4.085, 9.068], [6.693, 0.824, 10.245], [3.426, 9.596, 9.995], [9.178, 8.511, 15.782], [6.48, 6.857, 10.989], [1.976, 1.718, 9.347], [10.223, 5.237, 10.789], [9.102, 10.183, 6.647], [2.8, 1.732, 5.311], [9.939, 0.973, 8.876], [10.311, 7.978, 23.262], [5.062, 0.008, 19.992], [5.212, 3.091, 15.589], [6.81, 2.731, 23.264], [0.122, 1.738, 16.528], [1.563, 4.024, 23.636], [3.31, 1.255, 21.875], [3.964, 8.328, 17.422], [10.309, 9.23, 21.678], [3.31, 2.729, 23.262], [4.776, 4.732, 14.554], [10.338, 8.774, 19.568], [8.515, 7.659, 19.733], [8.571, 6.171, 18.183], [8.561, 1.585, 23.689], [3.31, 6.506, 21.876], [6.812, 6.505, 21.876], [8.559, 9.274, 23.636], [8.561, 5.393, 22.164], [8.598, 10.22, 20.026], [10.311, 6.508, 21.873], [1.559, 1.583, 23.687], [1.213, 1.084, 18.287], [5.245, 5.945, 16.037], [1.188, 7.264, 16.142], [10.474, 3.795, 19.632], [3.311, 7.98, 23.263], [5.06, 1.583, 23.688], [1.858, 8.046, 19.335], [10.011, 1.921, 19.208], [10.31, 1.257, 21.876], [1.532, 10.464, 19.997], [3.918, 6.801, 13.908], [5.061, 6.833, 23.688], [5.134, 6.526, 17.851], [6.81, 9.229, 21.68], [10.31, 3.98, 21.682], [6.862, 10.092, 18.092], [6.88, 8.83, 19.617], [6.652, 1.832, 15.272], [6.812, 7.978, 23.263], [4.727, 2.86, 19.114], [0.266, 4.232, 14.503], [5.056, 4.024, 23.637], [8.557, 4.025, 23.638], [3.161, 0.262, 17.89], [6.811, 1.256, 21.876], [6.761, 5.118, 18.093], [8.563, 6.833, 23.689], [5.06, 0.143, 22.163], [5.045, 5.221, 20.016], [1.846, 2.913, 18.847], [3.31, 3.98, 21.678], [3.263, 4.236, 19.526], [6.58, 3.832, 19.548], [1.559, 0.144, 22.161], [5.076, 7.893, 19.631], [5.06, 5.394, 22.164], [5.06, 9.274, 23.637], [8.559, 0.144, 22.163], [6.81, 3.978, 21.68], [1.483, 5.118, 20.105], [3.483, 9.203, 19.422], [1.558, 9.274, 23.634], [3.158, 5.696, 18.085], [8.573, 4.843, 19.964], [3.31, 9.228, 21.679], [10.31, 2.729, 23.264], [9.818, 3.645, 16.059], [1.56, 5.394, 22.164], [1.559, 6.833, 23.688], [5.355, 0.337, 16.218], [5.327, 1.108, 18.291], [5.827, 8.592, 14.699], [5.69, 10.352, 10.998], [9.951, 4.473, 17.876], [7.124, 2.179, 18.547], [5.882, 4.069, 12.959], [10.327, 10.0, 17.912], [0.113, 7.14, 13.97], [10.403, 7.03, 18.423], [8.563, 0.797, 18.281], [2.036, 7.696, 14.091], [3.802, 9.791, 16.262], [8.024, 3.148, 15.757], [9.193, 5.957, 16.123], [8.113, 0.402, 16.007], [1.694, 6.856, 17.882], [7.072, 1.782, 13.389], [7.054, 9.088, 16.185], [9.949, 10.395, 15.5], [2.059, 0.368, 13.313]]}, "structure_after_r2SCAN": {"cell_angstrom": [10.5, 10.5, 29.0], "elements": "O O Si O O O O O O O Si O O O Si Si O O Si Si O O Si Si O O Si O Si Si O Si Si Si Si Si O Si Si O Si O Si O O O O O Si O O O O O O Si O O O O O O O Si O O Si O O O O O Hf O O Hf O O O O O Hf Hf Hf O Hf O O O O Hf O O O Hf O O Hf Hf O O O O O O O Hf O O O Hf Hf Hf O O O O O O O O Hf O O O Hf Hf Hf O Hf O Hf O O Hf O O O O Hf Hf Hf O O Sc O O O O O O O O Sc Sc Ga O O O Ga O Sc Sc Sc", "tags": "01011101001011010000100101111100011100000000010100001111011111011111100021121221221111222221221111221121121221112112212122112112122221121122122111111111111111111111", "positions_angstrom": [[8.918, 8.432, 8.49], [2.452, 9.306, 14.817], [9.775, 1.052, 7.256], [8.097, 0.014, 10.203], [9.547, 8.566, 11.085], [4.246, 8.797, 12.357], [4.837, 8.443, 8.088], [8.393, 3.77, 11.901], [6.283, 1.078, 8.704], [0.777, 1.049, 6.669], [4.928, 7.732, 13.333], [5.702, 6.305, 5.66], [0.617, 0.21, 11.134], [5.097, 6.608, 10.124], [7.134, 6.383, 6.532], [0.095, 9.384, 11.969], [3.78, 4.45, 5.405], [2.109, 9.531, 5.544], [1.842, 8.138, 6.386], [5.511, 2.351, 8.058], [1.494, 8.665, 12.339], [2.535, 3.349, 7.358], [4.111, 5.93, 6.055], [8.737, 4.679, 10.586], [6.579, 3.515, 7.835], [3.416, 0.724, 12.12], [0.541, 1.379, 10.006], [2.751, 4.264, 14.64], [9.942, 6.752, 15.268], [8.43, 8.94, 9.96], [4.159, 5.885, 7.679], [8.142, 3.76, 7.558], [2.794, 3.078, 8.928], [6.968, 3.055, 12.253], [1.572, 3.586, 13.782], [0.957, 4.168, 10.902], [8.94, 2.442, 6.957], [2.239, 0.499, 6.242], [9.228, 8.556, 6.9], [8.087, 7.658, 6.13], [5.133, 6.892, 8.522], [8.111, 5.044, 6.532], [3.501, 2.99, 6.094], [4.367, 2.756, 9.127], [4.866, 2.257, 6.584], [0.17, 2.743, 10.784], [2.849, 6.98, 5.737], [7.623, 5.819, 10.698], [3.508, 9.333, 8.417], [3.264, 0.193, 7.523], [6.653, 6.576, 8.074], [2.259, 8.384, 7.954], [7.045, 8.245, 10.355], [1.714, 4.276, 12.313], [1.634, 1.991, 13.848], [4.179, 10.066, 11.351], [0.204, 7.961, 6.442], [2.131, 4.284, 9.779], [6.686, 2.327, 10.832], [6.178, 7.038, 12.563], [6.907, 7.194, 17.488], [10.226, 10.035, 13.446], [8.663, 4.085, 9.068], [6.715, 0.845, 10.234], [3.44, 9.64, 9.977], [9.024, 8.118, 15.583], [6.479, 6.877, 10.969], [1.982, 1.717, 9.357], [10.262, 5.247, 10.746], [9.102, 10.183, 6.647], [2.8, 1.732, 5.311], [9.939, 0.973, 8.876], [10.156, 7.486, 23.045], [4.941, -0.475, 19.801], [5.22, 2.994, 15.332], [6.656, 2.239, 23.047], [0.152, 1.289, 16.299], [1.409, 3.532, 23.419], [3.156, 0.763, 21.657], [3.966, 8.004, 17.207], [10.154, 8.738, 21.461], [3.156, 2.237, 23.045], [4.665, 4.6, 14.337], [10.204, 8.356, 19.34], [8.377, 7.21, 19.547], [8.439, 5.742, 17.968], [8.406, 1.093, 23.471], [3.156, 6.014, 21.659], [6.657, 6.013, 21.659], [8.404, 8.782, 23.419], [8.406, 4.901, 21.946], [8.441, 9.777, 19.798], [10.157, 6.016, 21.655], [1.405, 1.091, 23.469], [1.134, 0.62, 18.09], [5.236, 5.812, 15.75], [1.02, 6.866, 15.926], [10.344, 3.33, 19.418], [3.156, 7.488, 23.046], [4.906, 1.091, 23.471], [1.737, 7.611, 19.057], [9.855, 1.493, 18.936], [10.156, 0.765, 21.658], [1.326, 9.98, 19.795], [3.777, 6.625, 13.64], [4.907, 6.341, 23.471], [5.011, 6.148, 17.626], [6.655, 8.737, 21.462], [10.155, 3.488, 21.465], [6.695, 9.652, 17.841], [6.747, 8.39, 19.392], [6.556, 1.628, 15.178], [6.657, 7.486, 23.046], [4.564, 2.463, 18.857], [0.136, 4.005, 14.394], [4.902, 3.532, 23.42], [8.403, 3.533, 23.421], [3.051, -0.152, 17.774], [6.656, 0.764, 21.659], [6.586, 4.72, 17.879], [8.408, 6.341, 23.471], [4.906, -0.349, 21.946], [4.883, 4.767, 19.833], [1.714, 2.44, 18.714], [3.156, 3.488, 21.461], [3.116, 3.822, 19.298], [6.42, 3.413, 19.321], [1.405, -0.348, 21.944], [4.951, 7.422, 19.404], [4.906, 4.902, 21.947], [4.905, 8.782, 23.419], [8.405, -0.348, 21.946], [6.656, 3.486, 21.463], [1.34, 4.686, 19.888], [3.364, 8.76, 19.168], [1.404, 8.782, 23.417], [3.041, 5.292, 17.835], [8.433, 4.357, 19.704], [3.156, 8.736, 21.462], [10.156, 2.237, 23.047], [9.835, 3.171, 15.932], [1.405, 4.902, 21.947], [1.405, 6.341, 23.471], [5.154, 0.257, 16.054], [5.121, 0.682, 18.108], [5.426, 8.476, 14.72], [5.693, 10.453, 11.062], [10.012, 4.123, 17.654], [6.936, 1.724, 18.409], [5.82, 4.08, 12.752], [10.18, 9.583, 17.675], [-0.063, 6.849, 13.751], [10.248, 6.634, 18.21], [8.384, 0.397, 18.071], [1.852, 7.417, 13.878], [3.941, 9.33, 15.885], [8.006, 2.707, 15.942], [9.013, 5.596, 15.937], [8.005, 0.011, 15.833], [1.515, 6.388, 17.652], [7.107, 1.842, 13.337], [7.035, 8.669, 16.032], [9.863, 10.001, 15.408], [2.006, 0.205, 13.301]]}, "run_times": ["melt and quench of 2 cells with the learned potential PET-MAD, 64 runs (164 atoms): 4,152 to 5,146 s each on 4 vCPUs (AMD EPYC).", "r²SCAN relaxation, 127 runs (164 atoms): 97 to 1,127 s each on 16 vCPUs (AMD EPYC, Intel Xeon).", "HSE06 single point, 4 runs (164 atoms): 407 to 981 s each on 16 vCPUs (AMD EPYC, Intel Xeon)."]}